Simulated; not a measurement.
{"formula": "Sc4Pt2Ga", "space_group": "R-3m", "property": "orbital make-up of the electronic states", "method": {"name": "r²SCAN, with Löwdin's projections of the states", "program": "our DFT code", "known_error": "In our tests on 61 crystals, our DFT code and VASP agreed within 0.05 eV on a centre and 1 point on a share nine times in ten, but another choice of orbitals often changes a share by 10 to 60% of itself, and typically moves a centre by 0.1 eV, or by 0.3 for an early metal's d and 0.7 for a metal's p."}, "notes": ["Our DFT code projects the states on free atoms' orbitals, made orthogonal by Löwdin's method, and our own script averages over energy, so counts and shares are approximate.", "A shell's centre is the mean energy of the middle 80% of its filled states, over all its element's atoms, and its marks are the means around their 10% and 90% points. Its count includes its share of the bonds, so a formally empty shell has one too.", "Energies are from the Fermi level, and states are counted down to −12 eV, or −17 for Sc 3d, Ga 4s and Ga 4p. A shell may have gaps between its marks, so its centre is a mean and needn't be a level. Weight in a distant band can pull a mark far out, and the centre too.", "Densities of states are of both spins, and are converged to about 5%, except beside narrow peaks and in dips. Those at the Fermi level are averaged over about 0.1 eV, so beside a steep edge they take in its tail.", "The rest of the states lies in shells that aren't named, such as most elements' outer s, or in no orbital, as between the atoms. Most metals' empty p shells aren't projected on, so their neighbours' counts and shares take in part of that weight.", "The d shell of Sc is wide enough to take in part of the neighbours' states, so its weight in the filled states and at the Fermi level can be too high.", "These states are calculated without spin–orbit coupling, which would split Pt 5d."], "values": {"filled_shells": {"Sc 3d": {"electrons_per_atom": 1.8, "centre_eV": -2.29, "lower_mark_eV": -4.8, "upper_mark_eV": -0.3}, "Pt 5d": {"electrons_per_atom": 8.9, "centre_eV": -4.05, "lower_mark_eV": -4.5, "upper_mark_eV": -3.3}, "Ga 4s": {"electrons_per_atom": 1.3, "centre_eV": -6.59, "lower_mark_eV": -8.2, "upper_mark_eV": -2.3}, "Ga 4p": {"electrons_per_atom": 2.7, "centre_eV": -2.61, "lower_mark_eV": -5.4, "upper_mark_eV": -0.8}}, "states_at_the_fermi_level_per_eV_per_atom": 0.62, "mean_states_per_eV_per_atom_in_ranges_from_the_fermi_level": {"−1.5 to 0 eV": 0.59, "−0.3 to 0 eV": 0.55, "0 to 0.3 eV": 0.56, "0 to 1.5 eV": 1.16}, "shares_at_the_fermi_level_percent": {"Sc 3d": 69, "Pt 5d": 4, "Ga 4p": 4, "Ga 4s": 1, "the rest": 21}, "states_at_the_fermi_level_per_eV_per_atom_of_its_element": {"Sc 3d": 0.75, "Pt 5d": 0.092, "Ga 4s": 0.059, "Ga 4p": 0.16}}, "structure": {"cell": {"a": 4.612, "c": 22.551}, "sites": [["Sc", "6c", 0, 0, 0.1284], ["Sc", "6c", 0, 0, 0.3808], ["Pt", "6c", 0, 0, 0.2509], ["Ga", "3a", 0, 0, 0]], "relaxed_in": "r²SCAN", "starting_structure": "a calculated one from the Alexandria database"}, "ground_state": {"method": "r²SCAN", "program": "our DFT code", "energy_above_hull_meV_per_atom": 53, "magnetic_order": "none"}, "notes_on_the_results": {"notes": ["Within 1.5 eV of the Fermi level the density of states, per eV and atom and averaged over about 0.1 eV, is highest (1.81) at +1.45 eV. Within 1.5 eV of the Fermi level it is lowest (0.40) at −0.35 eV."]}, "run_times": {"this_property": ["Our DFT code, r²SCAN single point with density of states (7 atoms, 9×9×9 k-mesh, 17×17×17 k-mesh for the density of states): 20 s on 16 vCPUs (AMD EPYC)."]}}